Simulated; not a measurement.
{"formula": "NdCdPO", "space_group": "R-3m", "property": "Bader charges", "method": {"name": "r²SCAN, with Bader's analysis of the density", "program": "our DFT code", "known_error": "In our tests on ten compounds of lanthanides with 4f in the core, our DFT code's charge on the lanthanide was 0.03 to 0.08 e higher than VASP's, and no other element's differed by more."}, "notes": ["A Bader charge is not an oxidation state: in a salt it's usually smaller, and in an alloy it also counts how the atoms share the space.", "Our own script averages the atoms' charges, and gives any maximum of the density on a bond between two like atoms of a non-metal or metalloid to those atoms.", "The remaining notes are on the crystal's structure and ground state.", "Nd is calculated as trivalent, with its 4f electrons held in the core, so their moment and levels are left out. Its PAW file is pslibrary's, regenerated with an added f projector that was set by agreement with VASP.", "The gap in r²SCAN is typically 20 to 30% too narrow, by our tests."], "structure": {"cell": {"a": 4.137, "c": 31.893}, "sites": [["Nd", "6c", 0, 0, 0.1213], ["Cd", "6c", 0, 0, 0.3025], ["P", "6c", 0, 0, 0.392], ["O", "6c", 0, 0, 0.1939]], "relaxed_in": "r²SCAN", "starting_structure": "a calculated one, made by putting other elements into a structure from the Materials Project or the Crystallography Open Database and relaxing it with the learned potential PET-OMat"}, "values": {"mean_charges_e": {"Nd": 2.07, "Cd": 0.58, "P": -1.23, "O": -1.41}, "mean_basin_volumes_Å3": {"Nd": 18.3, "Cd": 19.0, "P": 25.8, "O": 15.7}}, "ground_state": {"method": "r²SCAN", "program": "our DFT code", "energy_above_hull_meV_per_atom": 0, "magnetic_order_without_4f_moments": "none"}, "run_times": {"this_property": ["Our DFT code, r²SCAN single point with Bader charges (8 atoms, 338 k-points): 20 s on 4 vCPUs (Intel Xeon)."]}}